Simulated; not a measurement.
{"formula": "Zr2Zn3In3", "space_group": "Pmmm", "property": "Bader charges", "method": {"name": "r²SCAN, with Bader's analysis of the density", "program": "our DFT code", "known_error": "In our tests on over 100 crystals, our DFT code's and VASP's mean charges of an element differed by 0.01 e in the median, and by about 0.3 e at most, in perchlorates, where our DFT code's match a calculation with all the electrons."}, "notes": ["A Bader charge is not an oxidation state: in a salt it's usually smaller, and in an alloy it also counts how the atoms share the space.", "Our own script averages the atoms' charges, and gives any maximum of the density on a bond between two like atoms of a non-metal or metalloid to those atoms.", "Electrons between the atoms, as in an electride, count as an atom's unless the density has a maximum there."], "structure": {"cell": {"a": 4.225, "b": 4.258, "c": 8.474}, "sites": [["Zr", "2q", 0, 0, 0.2455], ["Zn", "1b", 0.5, 0, 0], ["Zn", "2t", 0.5, 0.5, 0.236], ["In", "1d", 0.5, 0, 0.5], ["In", "1e", 0, 0.5, 0], ["In", "1g", 0, 0.5, 0.5]], "relaxed_in": "r²SCAN", "starting_structure": "a calculated one from the Alexandria database"}, "values": {"mean_charges_e": {"Zr": 1.22, "Zn": -0.4, "In": -0.42}, "mean_basin_volumes_Å3": {"Zr": 16.2, "Zn": 17.8, "In": 22.3}}, "ground_state": {"method": "r²SCAN", "program": "our DFT code", "energy_above_hull_meV_per_atom": 10, "magnetic_order": "none"}, "notes_on_the_results": {"notes": ["The remaining notes are on the crystal's structure and ground state.", "The crystal lies 10 meV per atom above another structure of this formula, one built by analogy with a form of Zr₂Zn₃Ga₃, in space group Pmmm too but with its atoms arranged differently."]}, "run_times": {"this_property": ["Our DFT code, r²SCAN single point with Bader charges (8 atoms, 576 k-points): 25 s on 4 vCPUs (AMD EPYC)."]}}